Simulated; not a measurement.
{"formula": "AgIn4GaSe8", "space_group": "P-42m", "property": "Pockels effect", "method": {"name": "r²SCAN perturbation theory for χ⁽²⁾, the Raman tensors and the Born charges, and r²SCAN+rVV10 finite displacements for the vibrations at Γ, in a clamped cell at 0 K and at low optical frequency", "program": "The DFT code, with our own scripts for combining those by Veithen, Gonze and Ghosez's formula", "known_error": "In our tests on three crystals whose gaps in r²SCAN are under 1.5 eV, CdSe's r was 0.9 times the measured one, GaAs's 1.4 times, and CuCl's had the wrong sign."}, "notes": ["r is in Voigt's notation, with x, y and z along a, b and c. Symmetry gives the entries that aren't listed, and all change sign in the inverted crystal.", "Each largest value is over all polarisations of the light and directions of the field. The field's sense, which isn't given, is the one that makes r positive, and its parts' signs follow that.", "A field E changes the refractive index n by −n³rE/2.", "The remaining notes are on the crystal's structure and ground state.", "r²SCAN+rVV10 puts Cu's and Ag's filled d levels too high, so such a compound's gap is typically 0.6 to 1.1 eV too narrow, and can close."], "structure": {"cell": {"a": 5.795, "c": 11.533}, "sites": [["Ag", "1a", 0, 0, 0], ["In", "4m", 0, 0.5, 0.2522], ["Ga", "1b", 0.5, 0.5, 0.5], ["Se", "4n", 0.2401, 0.2401, 0.3986], ["Se", "4n", 0.2731, 0.2731, 0.8795]], "relaxed_in": "r²SCAN+rVV10", "starting_structure": "a calculated one, made by putting other elements into a structure from the Materials Project or the Crystallography Open Database and relaxing it with the learned potential PET-OMat"}, "values": {"largest_r_pm_per_V": 5.59, "largest_n3r_pm_per_V": 107, "largest_n3r_over_the_permittivity_along_the_field_pm_per_V": 9.7, "of_the_largest_r": {"light_polarised": "at θ = 51° from z and φ = 45° from x", "field": "at θ = 63° from z and φ = 45° from x", "electrons_part_pm_per_V": 3.95, "ions_part_pm_per_V": 1.64, "clamped_permittivity_along_the_field": 11.2, "vibrations_that_give_most": [{"frequency_cm-1": 67, "part_pm_per_V": 0.81, "kinetic_energy": "47% on Se, 32% on In and 20% on Ga"}, {"frequency_cm-1": 140, "part_pm_per_V": 0.7, "kinetic_energy": "50% on Se, 39% on Ag and 11% on In"}, {"frequency_cm-1": 32, "part_pm_per_V": 0.51, "kinetic_energy": "48% on Ag, 40% on Se and 11% on In"}]}, "of_the_largest_n3r_over_the_permittivity": {"light_polarised": "at θ = 54° from z and φ = 45° from x", "field": "at θ = 54° from z and φ = 45° from x", "refractive_index": 2.679, "r_pm_per_V": 5.54, "electrons_part_pm_per_V": 3.97, "ions_part_pm_per_V": 1.57, "clamped_permittivity_along_the_field": 11.0, "vibrations_that_give_most": [{"frequency_cm-1": 67, "part_pm_per_V": 0.72, "kinetic_energy": "47% on Se, 32% on In and 20% on Ga"}, {"frequency_cm-1": 140, "part_pm_per_V": 0.62, "kinetic_energy": "50% on Se, 39% on Ag and 11% on In"}]}, "r_pm_per_V": {"r41": 5.08, "r63": 4.23}, "electrons_parts_pm_per_V": {"r41": 3.45, "r63": 3.44}, "ions_parts_pm_per_V": {"r41": 1.63, "r63": 0.8}, "refractive_indices_for_light_polarised": {"across c": 2.681, "along c": 2.676}}, "ground_state": {"method": "r²SCAN+rVV10", "program": "dft", "energy_above_hull_meV_per_atom": 11, "magnetic_order": "none"}, "notes_on_the_results": {"notes": ["The electrons' response keeps r²SCAN's own gap, which is about 0.8 eV on its k-mesh, though a mesh can miss the band edges. The cell is clamped, as above its acoustic resonances, so the part that a piezoelectric strain adds is left out.", "The product n³r is largest for about the same light and field as r."]}, "run_times": {"this_property": ["r²SCAN DFPT Raman tensors and χ⁽²⁾ with their ground state (14 atoms, 32 k-points, 405-point k-mesh for the density and further k-points of its own for the field's response): 14 min on 16 vCPUs (AMD EPYC).", "r²SCAN+rVV10 finite-difference Γ-point phonons with their ground state (14 atoms, 64 k-points): 2.0 min on 16 vCPUs (AMD EPYC).", "r²SCAN DFPT permittivity and Born charges with their ground state (14 atoms, 64 k-points, 216-point k-mesh for the density and further k-points of its own for the field's response): 4.1 min on 4 vCPUs (AMD EPYC 9R45).", "Together these used 4.4 vCPU-hours."]}}